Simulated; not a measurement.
{"formula": "ScTi3Fe8", "space_group": "R3m", "property": "relaxed structure and formation energy", "method": {"name": "r²SCAN", "program": "dft", "known_error": "On magnetic metals in our tests, it missed measured formation enthalpies by 0.08 eV per atom and volumes by 2% on average. Its competing phases and elements may have used any of our builds. Put on one zero, their energies agreed within 0.13 meV per atom in nine of ten, but about one magnetic run in fifty ended in another state."}, "notes": ["A learned potential took the relaxation's first steps, and DFT finished it. No distortion of lower symmetry was looked for, except any that an order of spins or orbitals brings, so the crystal may be unstable against one.", "The hull is built from a list of measured and predicted phases of these elements, in the same method. Most of those were relaxed by a learned potential and then loosely by DFT, which in a few left the potential's cell as it was.", "In our tests the cohesive energies of 22 transition metals missed by 0.4 eV per atom on average, and a compound carries its elements' errors in proportion.", "The states at the Fermi level are averaged over about 0.1 eV.", "A label such as Ti1 counts that element's sites, in the structure's order.", "The formation energy is relative to hcp Sc (ferromagnetic in r²SCAN, unlike the real metal; the moments lower that metal by about 40 meV per Sc atom), ω-Ti (lower in r²SCAN than its usual form) and ferromagnetic bcc Fe.", "Our list of phases has no other structure of this formula, so none was compared.", "r²SCAN puts the magnetic metals Cr, Fe and Co too low in energy beside many of their compounds, so one that has been made can seem unstable, most of all where that element is among its competing phases. In our tests, the formation energies of CoSb, Co₂P, Zr₂Co, HfCo₂, FeGe, FeSi and Cr₃Si lay about 0.1 to 0.2 eV per atom above measured ones, but those of Pt's alloys with Cr or Fe (CrPt₃, FePt, FePt₃ and Fe₃Pt) lay about as far below.", "r²SCAN can give a metal moments that are too large, or that the real one lacks, and can choose the wrong order."], "structure": {"cell": {"a": 4.871, "c": 23.869}, "sites": [["Sc", "3a", 0, 0, 0], ["Ti", "3a", 0, 0, 0.1256], ["Ti", "3a", 0, 0, 0.4998], ["Ti", "3a", 0, 0, 0.6241], ["Fe", "3a", 0, 0, 0.3124], ["Fe", "3a", 0, 0, 0.8125], ["Fe", "9b", 0.1662, 0.8338, 0.3968], ["Fe", "9b", 0.1671, 0.8329, 0.8948]], "relaxed_in": "r²SCAN", "before_relaxation": {"source": "a guess, made by putting other elements into another crystal's structure, and relaxing or resizing it with learned potentials", "space_group": "R3m", "cell": {"a": 4.876, "c": 23.9}, "sites": [["Sc", "3a", 0, 0, 0], ["Ti", "3a", 0, 0, 0.1261], ["Ti", "3a", 0, 0, 0.5001], ["Ti", "3a", 0, 0, 0.624], ["Fe", "3a", 0, 0, 0.3125], ["Fe", "3a", 0, 0, 0.8125], ["Fe", "9b", 0.1661, 0.8339, 0.397], ["Fe", "9b", 0.1671, 0.8329, 0.8948]]}}, "values": {"formation_energy_eV_per_atom": -0.216, "energy_above_hull_meV_per_atom": 1, "cohesive_energy_eV_per_atom": 4.83, "band_gap_eV": 0.0, "states_at_fermi_level_per_eV_per_atom": 0.54, "unenhanced_sommerfeld_coefficient_mJ_per_K2_per_mol_of_atoms": 1.27, "density_g_per_cm3": 6.45, "volume_Å3_per_atom": 13.63, "magnetic_order": "ferrimagnetic", "kind_of_order_is_decided_in_this_method": true, "net_moment_μB_per_formula_unit": 13.41, "dimensions_of_bonding": 3, "is_polar": true, "nearest_neighbours_Å": {"Fe–Fe": 2.42, "Ti–Fe": 2.82, "Sc–Fe": 2.86}, "neighbours": {"Sc": "12 Fe (3 at 2.86, 6 at 2.87 and 3 at 2.88 Å) and 4 Ti (3 at 2.99 and 1 at 3.00 Å)", "Ti1": "12 Fe (3 at 2.82 and 9 at 2.85 Å), 3 Ti at 2.98 Å and 1 Sc at 3.00 Å", "Ti2": "12 Fe (3 at 2.83, 6 at 2.85 and 3 at 2.86 Å) and 4 Ti (1 at 2.97 and 3 at 2.98 Å)", "Ti3": "12 Fe (9 at 2.86 and 3 at 2.90 Å), 1 Ti at 2.97 Å and 3 Sc at 2.99 Å", "Fe1": "6 Fe at 2.45 Å, 3 Sc at 2.86 Å and 3 Ti at 2.86 Å [icosahedron]", "Fe2": "6 Fe at 2.42 Å and 6 Ti (3 at 2.85 and 3 at 2.86 Å) [icosahedron]", "Fe3": "6 Fe at 2.42 to 2.45 Å, 4 Ti (1 at 2.83, 2 at 2.85 and 1 at 2.90 Å) and 2 Sc at 2.87 Å [icosahedron]", "Fe4": "6 Fe at 2.42 to 2.45 Å, 5 Ti (1 at 2.82, 2 at 2.85 and 2 at 2.86 Å) and 1 Sc at 2.88 Å [icosahedron]"}, "lowest_mixture_of_other_formulas": [{"formula": "TiFe2", "space_group": "Fd-3m", "share_of_atoms": 0.5, "formation_energy_eV_per_atom": -0.218, "structure_is_by_analogy": true}, {"formula": "ScTiFe4", "space_group": "F-43m", "share_of_atoms": 0.5, "formation_energy_eV_per_atom": -0.215, "structure_is_by_analogy": true}], "energy_above_that_mixture_meV_per_atom": 1}, "notes_on_the_results": {"notes": ["The TiFe₂ in the mixture lies 7 meV per atom below a measured form, which is in space group P6_3/mmc (COD 1539904).", "The relaxed crystal is itself among the listed phases, one built by analogy with a form of ScHf₃Fe₈."]}, "run_times": {"relaxation_and_ground_state": ["The learned potential PET-OMat, first guess at the structure, which DFT may not use (12 atoms): 7 s on 4 vCPUs (Intel Xeon).", "r²SCAN single point (12 atoms, 64 k-points, spin-polarised): 37 s on 4 vCPUs (AMD EPYC).", "r²SCAN relaxation, 2 runs (12 atoms, 256 k-points, spin-polarised): 24 s (6 steps) and 34 s (7 steps) on 16 vCPUs (AMD EPYC).", "r²SCAN single point, 17 runs (12 atoms, 256 k-points, light settings): from 39 s to 80 s (spin-polarised) on 4 vCPUs, summing to 15 min.", "r²SCAN single point, 39 runs (spin-polarised): from 12 s (24 atoms, 128 k-points, light settings) to 2.0 min (12 atoms, 256 k-points, light settings) on 16 vCPUs (AMD EPYC), summing to 17 min.", "r²SCAN single point with band energies (12 atoms, 500 k-points, bands at 154 k-points, spin-polarised): 35 s on 16 vCPUs (AMD EPYC).", "Together these used 6.0 vCPU-hours."]}}